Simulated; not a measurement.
{"material": "amorphous SiO₂/largely crystalline HfO₂ with an oxide layer of 75% In and 25% La", "family": "dipole layers between amorphous silica and largely crystalline hafnia", "design": {"dopant": "La", "codopant": "In", "share": 75}, "added_cations_1e14_per_cm2": {"In": 5.44, "La": 1.81}, "method": "Learned potentials made this structure. NEP89 quenched the two films, and PET-MAD relaxed them, and then, with every mass set to 25 u, melted the middle of the stack at 5000 K, held it at 3200 K for 4.5 ps, cooled it to 1400 K in 9 ps and then to 100 K, and relaxed it. r²SCAN at 500 eV (PAW, Γ point, dipole correction) then relaxed it for up to 12 steps, towards 0.12 eV/Å. Atoms tagged 0 stayed where the potentials put them, and those tagged 2 moved as one body. The undoped stacks' and crystalline oxides' values were calculated beforehand in the DFT code, with the same PAW files. A threshold shift is the vacuum step of a blank, which is the same stack with a layer of HfO₂, less this stack's.", "check_against_measurements": "This method missed its check: for six elements, differences between mean shifts were 0.32 V off, where 0.25 was allowed and predicting no change gives 0.44. That supports a large change's direction, and not its size. The other quantities are unchecked. No measured shift was compared for In.", "limits": "There is no silicon channel, gate metal or fixed charge, and the layer was put at the interface by hand. The potentials have no explicit long-range electrostatics. PET-MAD's energies favour large dipoles more than r²SCAN's do, so it probably exaggerates differences between layers. The slab's free faces can set its gap. The melt's height is fixed by an assumed volume for each oxide, which the added thickness mostly repeats.", "note": "This is one small glass. Its step scatters from glass to glass by 0.6 to 1.2 V, depending on the layer, so only the mean of many is a prediction. A state's shares are as the DFT code divides it among the atoms, and another division would give other shares.", "zero_of_the_shifts": "The blank only adds HfO₂ to HfO₂, which should shift nothing, yet its vacuum step lies 0.26 ± 0.05 V from that of the stack with no layer, for an unknown cause. So the zero of these shifts is unsure by about that much, and those from the blank were mostly more negative than the measured ones. This layer's mean shift is negative from the blank and positive from the stack with no layer, so the calculation doesn't show which way it moves a threshold.", "threshold_shift_of_all_cells_V": {"mean": -0.252, "standard_error": 0.069, "cells": 127, "mean_from_the_stack_with_no_layer": 0.016}, "r2SCAN": {"vacuum_step_hafnia_less_silica_eV": -1.385, "slab_gap_eV": 2.808, "highest_filled_state_shares": {"O": 0.93, "Si": 0.01, "Hf": 0.0, "In": 0.02, "La": 0.04}, "lowest_empty_state_shares": {"O": 0.56, "Si": 0.02, "Hf": 0.06, "In": 0.33, "La": 0.02}, "threshold_shift_V": -0.242, "largest_force_left_eV_per_angstrom": 0.093, "dopants": {"In": {"effective_coordination_number": 4.87, "oxygen_bond_angstrom": 2.157, "share_of_its_oxygens_on_Si": 0.39, "share_of_its_oxygens_on_Hf": 0.65}, "La": {"effective_coordination_number": 4.43, "oxygen_bond_angstrom": 2.35, "share_of_its_oxygens_on_Si": 0.6, "share_of_its_oxygens_on_Hf": 0.4}}, "Si_O_Si_bridges": 40, "oxygens_on_one_Si": 16, "O_O_bonds": 0}, "structure_from_the_learned_potentials": {"cell_angstrom": [10.5, 10.5, 29.0], "elements": "O O O Si O Si Si Si O O O O O O Si O Si Si O O O O O O Si O Si O O Si Si Si O Si O O O Si Si O O O O O O O O Si O O O Si O Si O O O O O O Si O Si O Si O Si O Si O Si O O O O O O O Hf O O O O O O Hf Hf Hf O Hf O Hf O O Hf O O O O O O O O O O Hf O O Hf O O O O Hf O Hf Hf O O O O Hf O Hf O O Hf O O O Hf Hf O O Hf Hf Hf Hf O Hf Hf O O Hf In O O O O O O O O O In O In In In In La La O O", "tags": "10100011111111100111100011000101010111110011101110101110000000100111000011211211212212221111122212121121122211221111222221211221111121222221222111111111111111111111", "positions_angstrom": [[5.233, 7.48, 11.327], [4.009, 0.845, 5.779], [7.877, 3.366, 15.334], [4.506, 9.771, 5.894], [3.148, 3.468, 6.246], [2.521, 4.906, 6.843], [3.335, 4.967, 9.808], [9.332, 2.962, 9.271], [4.317, 9.858, 14.695], [8.747, 5.164, 12.728], [5.146, 4.871, 14.286], [6.152, 0.912, 16.313], [2.446, 6.049, 10.644], [9.702, 10.133, 12.422], [5.618, 10.323, 13.845], [4.399, 2.02, 8.139], [7.486, 9.611, 6.085], [3.971, 2.015, 9.773], [0.446, 6.47, 12.291], [3.042, 0.868, 10.354], [7.342, 8.82, 11.866], [7.993, 0.663, 5.944], [10.472, 0.589, 6.328], [8.596, 8.468, 5.671], [5.819, 8.974, 11.334], [7.227, 5.822, 10.702], [9.773, 7.464, 6.227], [3.448, 8.718, 5.183], [9.188, 4.302, 8.356], [4.667, 1.051, 16.972], [3.411, 1.947, 6.841], [7.804, 4.536, 11.541], [0.634, 7.739, 5.337], [6.439, 1.95, 11.837], [2.069, 1.305, 7.5], [1.306, 9.946, 14.713], [8.877, 9.249, 16.392], [8.444, 9.917, 11.422], [9.85, 6.175, 13.422], [8.374, 3.434, 10.509], [2.666, 6.396, 6.135], [0.243, 10.16, 8.724], [8.937, 9.221, 10.025], [3.095, 3.4, 10.149], [5.834, 1.467, 13.397], [9.349, 5.873, 6.154], [5.8, 9.717, 9.889], [1.534, 7.222, 11.353], [0.74, 7.936, 10.134], [8.902, 1.745, 8.222], [5.372, 2.069, 10.657], [9.834, 4.478, 6.868], [4.892, 5.18, 10.159], [4.102, 5.852, 14.99], [0.207, 2.548, 9.932], [1.863, 9.152, 7.023], [10.144, 7.732, 7.804], [6.03, 9.548, 5.312], [9.42, 3.087, 6.062], [0.948, 4.583, 7.017], [9.185, 1.55, 6.622], [3.348, 5.159, 8.2], [5.812, 6.47, 10.188], [7.209, 9.273, 7.648], [2.166, 7.961, 5.908], [2.191, 8.405, 12.265], [10.222, 8.692, 9.153], [6.817, 3.471, 12.347], [1.078, 0.036, 7.384], [4.611, 9.432, 7.492], [5.838, 8.989, 8.446], [5.655, 7.423, 8.835], [7.683, 2.384, 18.248], [9.227, 7.516, 14.108], [1.643, 4.248, 23.765], [2.418, 7.957, 16.173], [4.784, 2.008, 18.329], [4.082, 0.739, 23.815], [7.687, 4.162, 17.192], [5.904, 0.598, 20.196], [1.678, 2.502, 21.808], [0.456, 0.805, 20.191], [1.642, 0.748, 23.761], [6.895, 7.743, 23.766], [0.826, 9.768, 17.991], [5.52, 4.243, 22.292], [0.272, 4.245, 22.29], [8.188, 5.992, 23.389], [0.465, 4.056, 20.137], [6.318, 2.447, 19.651], [3.024, 8.074, 19.244], [2.914, 5.996, 19.746], [5.662, 3.952, 16.939], [4.085, 4.241, 23.816], [5.52, 0.741, 22.293], [9.333, 0.744, 23.817], [7.127, 6.089, 17.4], [1.68, 9.493, 21.807], [8.064, 7.671, 19.448], [9.336, 4.243, 23.815], [8.228, 4.813, 19.248], [9.91, 1.197, 15.853], [9.651, 2.496, 21.999], [8.374, 10.178, 18.808], [9.82, 4.142, 17.13], [8.186, 9.491, 23.391], [9.656, 9.496, 22.002], [4.403, 2.491, 22.002], [4.079, 8.111, 17.477], [3.158, 3.959, 19.482], [6.93, 5.994, 21.806], [9.654, 5.994, 21.996], [5.756, 4.303, 20.149], [2.804, 8.637, 14.186], [0.339, 8.028, 20.06], [10.119, 5.201, 18.752], [8.185, 2.493, 23.392], [4.405, 9.49, 21.999], [6.931, 9.488, 21.808], [6.895, 4.245, 23.762], [1.644, 7.742, 23.759], [1.856, 9.707, 19.763], [1.681, 5.99, 21.803], [6.762, 9.306, 19.639], [1.946, 2.396, 17.643], [4.405, 5.991, 21.999], [0.269, 0.747, 22.292], [2.994, 0.782, 19.889], [1.64, 5.755, 18.296], [4.48, 6.12, 18.481], [9.69, 8.588, 18.477], [1.762, 2.325, 19.726], [9.336, 7.742, 23.812], [3.64, 10.296, 17.227], [0.272, 7.742, 22.287], [5.523, 7.741, 22.292], [2.936, 5.99, 23.388], [2.935, 2.493, 23.391], [4.085, 7.74, 23.816], [6.606, 6.124, 19.421], [2.936, 9.49, 23.39], [6.928, 2.492, 21.809], [6.892, 0.742, 23.762], [3.712, 3.72, 17.493], [1.188, 6.26, 16.226], [9.997, 6.893, 17.425], [0.53, 2.448, 13.38], [5.028, 9.87, 12.379], [3.132, 6.653, 13.983], [7.618, 0.876, 11.452], [5.608, 7.713, 20.249], [3.057, 5.036, 16.023], [3.961, 2.16, 15.947], [4.892, 7.048, 15.841], [9.704, 9.702, 14.47], [6.987, 9.692, 14.369], [1.496, 0.613, 16.519], [8.163, 0.707, 16.971], [9.966, 3.18, 14.904], [5.789, 3.034, 14.907], [7.234, 7.686, 15.703], [1.115, 1.337, 11.534], [0.034, 5.336, 14.689], [5.921, 8.837, 17.794]]}, "structure_after_r2SCAN": {"cell_angstrom": [10.5, 10.5, 29.0], "elements": "O O O Si O Si Si Si O O O O O O Si O Si Si O O O O O O Si O Si O O Si Si Si O Si O O O Si Si O O O O O O O O Si O O O Si O Si O O O O O O Si O Si O Si O Si O Si O Si O O O O O O O Hf O O O O O O Hf Hf Hf O Hf O Hf O O Hf O O O O O O O O O O Hf O O Hf O O O O Hf O Hf Hf O O O O Hf O Hf O O Hf O O O Hf Hf O O Hf Hf Hf Hf O Hf Hf O O Hf In O O O O O O O O O In O In In In In La La O O", "tags": "10100011111111100111100011000101010111110011101110101110000000100111000011211211212212221111122212121121122211221111222221211221111121222221222111111111111111111111", "positions_angstrom": [[5.245, 7.404, 11.319], [4.009, 0.845, 5.779], [7.79, 3.283, 15.054], [4.506, 9.771, 5.894], [3.148, 3.468, 6.246], [2.521, 4.906, 6.843], [3.349, 4.925, 9.795], [9.344, 2.951, 9.251], [4.28, 9.818, 14.633], [8.744, 5.068, 12.604], [5.029, 4.809, 13.977], [5.992, 0.815, 16.014], [2.469, 6.016, 10.604], [9.689, 10.088, 12.295], [5.606, 10.286, 13.823], [4.399, 2.02, 8.139], [7.486, 9.611, 6.085], [3.955, 1.982, 9.747], [0.434, 6.433, 12.158], [3.039, 0.822, 10.314], [7.341, 8.768, 11.809], [7.993, 0.663, 5.944], [10.472, 0.589, 6.328], [8.596, 8.468, 5.671], [5.808, 8.907, 11.31], [7.237, 5.781, 10.624], [9.773, 7.464, 6.227], [3.448, 8.718, 5.183], [9.188, 4.302, 8.356], [4.503, 0.941, 16.687], [3.411, 1.947, 6.841], [7.764, 4.472, 11.448], [0.634, 7.739, 5.337], [6.437, 1.894, 11.738], [2.069, 1.305, 7.5], [1.253, 9.831, 14.496], [8.789, 9.054, 16.201], [8.417, 9.872, 11.324], [9.843, 6.088, 13.266], [8.313, 3.347, 10.443], [2.666, 6.396, 6.135], [0.243, 10.16, 8.724], [8.892, 9.163, 9.937], [3.094, 3.365, 10.135], [5.805, 1.387, 13.264], [9.349, 5.873, 6.154], [5.776, 9.699, 9.892], [1.542, 7.191, 11.26], [0.75, 7.905, 10.052], [8.902, 1.745, 8.222], [5.372, 2.019, 10.574], [9.834, 4.478, 6.868], [4.909, 5.129, 10.123], [3.985, 5.771, 14.702], [0.222, 2.583, 9.923], [1.863, 9.152, 7.023], [10.144, 7.732, 7.804], [6.03, 9.548, 5.312], [9.42, 3.087, 6.062], [0.948, 4.583, 7.017], [9.185, 1.55, 6.622], [3.348, 5.159, 8.2], [5.813, 6.428, 10.148], [7.209, 9.273, 7.648], [2.166, 7.961, 5.908], [2.199, 8.415, 12.104], [10.22, 8.686, 9.126], [6.771, 3.42, 12.263], [1.078, 0.036, 7.384], [4.611, 9.432, 7.492], [5.838, 8.989, 8.446], [5.655, 7.423, 8.835], [7.536, 2.198, 17.951], [9.201, 7.425, 13.934], [1.51, 4.083, 23.446], [2.352, 7.866, 15.961], [4.64, 1.904, 18.041], [3.949, 0.574, 23.496], [7.575, 3.987, 16.928], [5.773, 0.432, 19.876], [1.545, 2.336, 21.49], [0.329, 0.647, 19.875], [1.509, 0.583, 23.443], [6.762, 7.578, 23.447], [0.717, 9.627, 17.702], [5.387, 4.077, 21.973], [0.139, 4.08, 21.971], [8.055, 5.826, 23.071], [0.331, 3.914, 19.836], [6.179, 2.284, 19.35], [2.916, 7.916, 18.976], [2.769, 5.853, 19.48], [5.547, 3.826, 16.66], [3.952, 4.076, 23.497], [5.386, 0.575, 21.974], [9.2, 0.579, 23.499], [7.023, 5.925, 17.111], [1.547, 9.328, 21.489], [7.956, 7.508, 19.157], [9.203, 4.078, 23.496], [8.099, 4.624, 18.958], [9.743, 1.02, 15.605], [9.518, 2.331, 21.681], [8.269, 10.041, 18.559], [9.703, 3.985, 16.878], [8.053, 9.326, 23.072], [9.523, 9.331, 21.683], [4.27, 2.326, 21.683], [4.004, 7.977, 17.232], [3.031, 3.82, 19.237], [6.797, 5.828, 21.487], [9.521, 5.828, 21.677], [5.624, 4.147, 19.835], [2.797, 8.595, 14.012], [0.244, 7.841, 19.764], [9.983, 5.086, 18.481], [8.052, 2.328, 23.074], [4.272, 9.325, 21.681], [6.798, 9.322, 21.49], [6.762, 4.08, 23.443], [1.511, 7.577, 23.44], [1.766, 9.569, 19.454], [1.548, 5.825, 21.484], [6.661, 9.153, 19.34], [1.8, 2.307, 17.356], [4.272, 5.826, 21.68], [0.136, 0.582, 21.973], [2.866, 0.658, 19.609], [1.529, 5.563, 18.007], [4.336, 5.945, 18.18], [9.581, 8.448, 18.192], [1.622, 2.185, 19.423], [9.203, 7.576, 23.493], [3.508, 10.182, 17.04], [0.139, 7.577, 21.968], [5.39, 7.575, 21.974], [2.803, 5.825, 23.069], [2.802, 2.327, 23.072], [3.952, 7.575, 23.497], [6.485, 5.961, 19.128], [2.803, 9.324, 23.071], [6.795, 2.326, 21.49], [6.759, 0.577, 23.443], [3.583, 3.636, 17.238], [1.133, 6.178, 15.986], [9.9, 6.749, 17.154], [0.61, 2.332, 13.38], [4.999, 9.744, 12.383], [2.989, 6.591, 13.742], [7.61, 0.827, 11.361], [5.48, 7.556, 19.926], [2.981, 4.94, 15.747], [3.805, 2.063, 15.675], [4.794, 6.966, 15.542], [9.638, 9.596, 14.31], [7.004, 9.65, 14.272], [1.376, 0.525, 16.261], [7.983, 0.503, 16.688], [9.902, 3.074, 14.768], [5.666, 3.003, 14.655], [7.17, 7.51, 15.431], [1.107, 1.267, 11.487], [0.008, 5.225, 14.503], [5.848, 8.714, 17.489]]}, "run_times": ["melt and quench of 2 cells with the learned potential PET-MAD, 64 runs (164 atoms): 2,007 to 5,425 s each on 4 vCPUs (AMD EPYC, Intel Xeon).", "r²SCAN relaxation, 127 runs (164 atoms): 134 to 1,088 s each on 16 vCPUs (AMD EPYC, Intel Xeon).", "HSE06 single point, 4 runs (164 atoms): 428 to 749 s each on 16 vCPUs (AMD EPYC)."]}